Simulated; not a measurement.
{"series": "The ions of CoH₂₋ₙClₙ, in the gas", "what_changes": "the number of H ligands that Cl replaces, n", "about": "These values are gathered from the members' own records, and the series may have further members that aren't given here. A pair of members is compared in the methods that have both. The methods disagree on it if two put it in opposite orders, each by more than any stated margin, and it's otherwise too close to tell if one is within that margin. Signs are counted likewise. A percentage is null where the mean size is within the margin. Agreement between methods doesn't show that they're right.", "quantities": [{"quantity": "the vertical ionisation energy, in eV", "methods_and_checks": ["Single points in PySCF, in a triple-zeta basis with diffuse functions (quadruple zeta for CCSD(T)), on ωB97X-D3(BJ) structures, with a shared spin–orbit shift and, unless the value is vertical, zero-point energy. A member may never have been made. The check that follows covers only the members that are marked as within it. On 24 measured vertical ionisation energies of transition metals' compounds (d⁰ and d¹⁰ halides and oxides, metallocenes and two carbonyls), ωB97M-V is off by a mean of 0.22 eV (2.3%), which passes the limit of 5% that was set beforehand, as do its trends."], "members": [{"member": "CoH2", "note": "The run of CoH2⁺ at the neutral's structure with spin–orbit coupling didn't converge in its own spin, so its values lack that shift.", "ωB97M-V": 10.13, "PBE0-D3(BJ)": 9.89, "r²SCAN-D4": 9.84, "B2GP-PLYP-D3(BJ)": 9.99, "CCSD(T)": 10.06}, {"member": "CoHCl", "ωB97M-V": 10.85, "PBE0-D3(BJ)": 10.58, "r²SCAN-D4": 10.14, "B2GP-PLYP-D3(BJ)": 10.82, "CCSD(T)": 10.78}, {"member": "CoCl2", "ωB97M-V": 10.92, "PBE0-D3(BJ)": 10.46, "r²SCAN-D4": 10.01, "B2GP-PLYP-D3(BJ)": 10.7, "CCSD(T)": 10.7}], "agreement": {"margin": 0.05, "all methods": {"on_each_member's_sign": {"agree": 3, "disagree": 0}, "on_each_pair's_order": {"agree": 2, "disagree": 1}}, "PBE0-D3(BJ) against ωB97M-V": {"on_each_member's_sign": {"agree": 3, "disagree": 0}, "on_each_pair's_order": {"agree": 2, "disagree": 1}, "mean_difference": -0.323, "mean_absolute_difference_as_percent_of_the_mean_size": 3.0, "mean_absolute_difference_in_changes_between_members_as_percent_of_their_mean_size": 27.8}, "r²SCAN-D4 against ωB97M-V": {"on_each_member's_sign": {"agree": 3, "disagree": 0}, "on_each_pair's_order": {"agree": 2, "disagree": 1}, "mean_difference": -0.637, "mean_absolute_difference_as_percent_of_the_mean_size": 6.0, "mean_absolute_difference_in_changes_between_members_as_percent_of_their_mean_size": 78.5}, "B2GP-PLYP-D3(BJ) against ωB97M-V": {"on_each_member's_sign": {"agree": 3, "disagree": 0}, "on_each_pair's_order": {"agree": 2, "disagree": 1}, "mean_difference": -0.13, "mean_absolute_difference_as_percent_of_the_mean_size": 1.2, "mean_absolute_difference_in_changes_between_members_as_percent_of_their_mean_size": 24.1}, "CCSD(T) against ωB97M-V": {"on_each_member's_sign": {"agree": 3, "disagree": 0}, "on_each_pair's_order": {"agree": 2, "disagree": 1}, "mean_difference": -0.12, "mean_absolute_difference_as_percent_of_the_mean_size": 1.1, "mean_absolute_difference_in_changes_between_members_as_percent_of_their_mean_size": 19.0}}}, {"quantity": "the adiabatic ionisation energy, in eV", "methods_and_checks": ["Single points in PySCF, in a triple-zeta basis with diffuse functions (quadruple zeta for CCSD(T)), on ωB97X-D3(BJ) structures, with a shared spin–orbit shift and, unless the value is vertical, zero-point energy. A member may never have been made. Each ion has the lowest form that any start reached. Other isomers weren't searched for, and may lie lower. The check that follows covers only the members that are marked as within it. On 23 measured adiabatic ionisation energies of transition metals' compounds (small oxides, carbonyls, Cp compounds and three monofluorides), ωB97M-V is off by a mean of 0.22 eV (2.9%), which passes the limit of 5% that was set beforehand, as do its trends."], "members": [{"member": "CoH2", "note": "CoH2⁺ has 1 new H–H contact at a bonding distance (0.79 Å). So this value isn't comparable with an intact ion's.", "ωB97M-V": 7.32, "PBE0-D3(BJ)": 7.43, "r²SCAN-D4": 7.53, "B2GP-PLYP-D3(BJ)": 7.08, "CCSD(T)": 7.47}, {"member": "CoHCl", "note": "CoHCl⁺ has 1 stretched or broken Co–H bond (2.92 Å) and 1 new Cl–H contact at a bonding distance (1.29 Å). So this value isn't comparable with an intact ion's.", "ωB97M-V": 8.47, "PBE0-D3(BJ)": 8.6, "r²SCAN-D4": 8.8, "B2GP-PLYP-D3(BJ)": 8.31, "CCSD(T)": 8.7}, {"member": "CoCl2", "ωB97M-V": 10.82, "PBE0-D3(BJ)": 10.39, "r²SCAN-D4": 9.96, "B2GP-PLYP-D3(BJ)": 10.62, "CCSD(T)": 10.61}], "agreement": {"margin": 0.05, "all methods": {"on_each_member's_sign": {"agree": 3, "disagree": 0}, "on_each_pair's_order": {"agree": 3, "disagree": 0}}, "PBE0-D3(BJ) against ωB97M-V": {"on_each_member's_sign": {"agree": 3, "disagree": 0}, "on_each_pair's_order": {"agree": 3, "disagree": 0}, "mean_difference": -0.0633, "mean_absolute_difference_as_percent_of_the_mean_size": 2.5, "mean_absolute_difference_in_changes_between_members_as_percent_of_their_mean_size": 16.0}, "r²SCAN-D4 against ωB97M-V": {"on_each_member's_sign": {"agree": 3, "disagree": 0}, "on_each_pair's_order": {"agree": 3, "disagree": 0}, "mean_difference": -0.107, "mean_absolute_difference_as_percent_of_the_mean_size": 5.3, "mean_absolute_difference_in_changes_between_members_as_percent_of_their_mean_size": 34.0}, "B2GP-PLYP-D3(BJ) against ωB97M-V": {"on_each_member's_sign": {"agree": 3, "disagree": 0}, "on_each_pair's_order": {"agree": 3, "disagree": 0}, "mean_difference": -0.2, "mean_absolute_difference_as_percent_of_the_mean_size": 2.3, "mean_absolute_difference_in_changes_between_members_as_percent_of_their_mean_size": 2.3}, "CCSD(T) against ωB97M-V": {"on_each_member's_sign": {"agree": 3, "disagree": 0}, "on_each_pair's_order": {"agree": 3, "disagree": 0}, "mean_difference": 0.0567, "mean_absolute_difference_as_percent_of_the_mean_size": 2.2, "mean_absolute_difference_in_changes_between_members_as_percent_of_their_mean_size": 12.6}}}, {"quantity": "the adiabatic electron affinity, in eV", "methods_and_checks": ["Single points in PySCF, in a triple-zeta basis with diffuse functions (quadruple zeta for CCSD(T)), on ωB97X-D3(BJ) structures, with a shared spin–orbit shift and, unless the value is vertical, zero-point energy. A member may never have been made. Each ion has the lowest form that any start reached. Other isomers weren't searched for, and may lie lower. The check that follows covers only the members that are marked as within it. On 36 measured adiabatic electron affinities of transition metals' compounds (mostly oxides and carbonyls, with only two halides), ωB97M-V is off by a mean of 0.20 eV (9.8%), which passes the limit of 12% that was set beforehand, as do its trends."], "members": [{"member": "CoH2", "ωB97M-V": 1.46, "PBE0-D3(BJ)": 1.36, "r²SCAN-D4": 1.66, "B2GP-PLYP-D3(BJ)": 1.57, "CCSD(T)": 1.37}, {"member": "CoHCl", "ωB97M-V": 2.09, "PBE0-D3(BJ)": 1.96, "r²SCAN-D4": 2.21, "B2GP-PLYP-D3(BJ)": 2.23, "CCSD(T)": 2.01}, {"member": "CoCl2", "note": "In the reference determinant of B2GP-PLYP-D3(BJ), CoCl2⁻ is a mixture of spins (⟨S²⟩ is 2.17, against 2.00 for a pure triplet), which makes B2GP-PLYP-D3(BJ) less sure.", "ωB97M-V": 2.53, "PBE0-D3(BJ)": 2.42, "r²SCAN-D4": 2.52, "B2GP-PLYP-D3(BJ)": 2.69, "CCSD(T)": 2.48}], "agreement": {"margin": 0.05, "all methods": {"on_each_member's_sign": {"agree": 3, "disagree": 0}, "on_each_pair's_order": {"agree": 3, "disagree": 0}}, "PBE0-D3(BJ) against ωB97M-V": {"on_each_member's_sign": {"agree": 3, "disagree": 0}, "on_each_pair's_order": {"agree": 3, "disagree": 0}, "mean_difference": -0.113, "mean_absolute_difference_as_percent_of_the_mean_size": 5.6, "mean_absolute_difference_in_changes_between_members_as_percent_of_their_mean_size": 2.8}, "r²SCAN-D4 against ωB97M-V": {"on_each_member's_sign": {"agree": 3, "disagree": 0}, "on_each_pair's_order": {"agree": 3, "disagree": 0}, "mean_difference": 0.103, "mean_absolute_difference_as_percent_of_the_mean_size": 5.4, "mean_absolute_difference_in_changes_between_members_as_percent_of_their_mean_size": 19.6}, "B2GP-PLYP-D3(BJ) against ωB97M-V": {"on_each_member's_sign": {"agree": 3, "disagree": 0}, "on_each_pair's_order": {"agree": 3, "disagree": 0}, "mean_difference": 0.137, "mean_absolute_difference_as_percent_of_the_mean_size": 6.7, "mean_absolute_difference_in_changes_between_members_as_percent_of_their_mean_size": 4.7}, "CCSD(T) against ωB97M-V": {"on_each_member's_sign": {"agree": 3, "disagree": 0}, "on_each_pair's_order": {"agree": 3, "disagree": 0}, "mean_difference": -0.0733, "mean_absolute_difference_as_percent_of_the_mean_size": 3.6, "mean_absolute_difference_in_changes_between_members_as_percent_of_their_mean_size": 3.7}}}, {"quantity": "the peak of the total cross section for ionisation by electrons, in Å²", "methods_and_checks": ["The binary-encounter-Bethe (BEB) model, on PySCF's Hartree–Fock orbitals with its threshold moved to DFT's ionisation energy, or on G₀W₀'s levels from ωB97X-D3(BJ). Both have core potentials beyond Ne. On 1 measured peak cross section of a transition metal's compound, BEB on Hartree–Fock's levels is off by 0.30 Å² (2.0%), but that is too few to judge."], "members": [{"member": "CoH2", "BEB on Hartree–Fock's levels": 4.44, "BEB on G₀W₀'s levels": 4.78}, {"member": "CoHCl", "BEB on Hartree–Fock's levels": 7.04, "BEB on G₀W₀'s levels": 7.24}, {"member": "CoCl2", "BEB on Hartree–Fock's levels": 8.89, "BEB on G₀W₀'s levels": 9.72}], "agreement": {"BEB on G₀W₀'s levels against BEB on Hartree–Fock's levels": {"on_each_member's_sign": {"agree": 3, "disagree": 0}, "on_each_pair's_order": {"agree": 3, "disagree": 0}, "mean_difference": 0.457, "mean_absolute_difference_as_percent_of_the_mean_size": 6.7, "mean_absolute_difference_in_changes_between_members_as_percent_of_their_mean_size": 14.2}}}, {"quantity": "the mean static electronic polarisability, in Å³", "methods_and_checks": ["ωB97M-V without its VV10 term, in PySCF, with all electrons in x2c-TZVPPall and diffuse functions. The polarisability is the electronic part alone, from the dipole in small static fields. The check that follows covers only the members that are marked as within it. On 16 measured polarisabilities (of hydrides, halides, three metallocenes and OsO4), ωB97M-V is off by a mean of 0.31 Å³ (3.6%), which passes the limit of 6% that was set beforehand, as do its trends."], "members": [{"member": "CoH2", "ωB97M-V": 4.86}, {"member": "CoHCl", "ωB97M-V": 6.5}, {"member": "CoCl2", "ωB97M-V": 8.24}]}]}